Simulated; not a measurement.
{"formula": "Cs3La2PuTe6", "space_group": "C2/m", "property": "Bader charges", "method": {"name": "r²SCAN+rVV10, with Bader's analysis of the density", "program": "our DFT code", "known_error": "In our tests on over 100 crystals, our DFT code's and VASP's mean charges of an element differed by 0.01 e in the median, and by about 0.3 e at most, in perchlorates, where our DFT code's match a calculation with all the electrons."}, "notes": ["A Bader charge is not an oxidation state: in a salt it's usually smaller, and in an alloy it also counts how the atoms share the space.", "Our own script averages the atoms' charges, and gives any maximum of the density on a bond between two like atoms of a non-metal or metalloid to those atoms.", "The values leave out spin–orbit coupling.", "The remaining notes are on the crystal's structure and ground state.", "A partly filled 5f shell has several states in r²SCAN, and a calculation can end in one that is up to 0.1 eV per atom above the lowest, with another gap and another ranking of the magnetic orders.", "With moments on an open 5f shell, the gap in r²SCAN+rVV10 was typically one to two thirds of HSE06's in our tests, both without spin–orbit coupling, which may narrow them.", "r²SCAN+rVV10 can choose the wrong magnetic order, or give one to a crystal that really has none."], "caution": "The crystal's structure or ground state is in some doubt; see the notes after the results.", "structure": {"cell": {"a": 8.149, "b": 14.063, "c": 9.244, "beta": 107.07}, "sites": [["Cs", "2a", 0, 0, 0], ["Cs", "4g", 0, 0.3311, 0], ["La", "4h", 0, 0.1664, 0.5], ["Pu", "2d", 0, 0.5, 0.5], ["Te", "4i", 0.2384, 0, 0.6977], ["Te", "8j", 0.2291, 0.3365, 0.6963]], "relaxed_in": "r²SCAN+rVV10", "starting_structure": "a calculated one from the Alexandria database"}, "values": {"mean_charges_e": {"Cs": 0.76, "La": 1.76, "Pu": 1.64, "Te": -1.24}, "mean_basin_volumes_Å3": {"Cs": 41.1, "La": 24.0, "Pu": 24.0, "Te": 51.7}}, "ground_state": {"method": "r²SCAN+rVV10", "program": "our DFT code", "energy_above_hull_meV_per_atom": 0, "magnetic_order": "ferromagnetic", "kind_of_order_is_decided_in_this_method": false}, "notes_on_the_results": {"notes": ["The remaining notes are on the crystal's structure and ground state.", "The ground state's moments on plutonium are the spins alone, without the orbital moments that spin–orbit coupling brings. The real moments on plutonium, and their order, may be quite different, or they may vanish.", "The magnetic order is undecided, since the lowest states are too close to rank with confidence.", "The gap depends on the order: in r²SCAN+rVV10 and on the same k-points, another state, with opposed spins and no net moment, has a gap that is 0.09 eV wider."]}, "run_times": {"this_property": ["Our DFT code, r²SCAN+rVV10 single point with Bader charges (12 atoms, 144 k-points, spin-polarised): 2.9 min on 16 vCPUs (Intel Xeon)."]}}